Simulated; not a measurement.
{"formula": "KBiP2S6", "space_group": "P2_1", "property": "infrared spectrum", "method": {"name": "r²SCAN, from the harmonic vibrations at Γ and the Born charges", "program": "dft", "known_error": "In our tests of r²SCAN on 200 measured infrared and Raman lines of 41 crystals, half of the frequencies were within 1.6% and nine in ten within 7%, soft ones worst, but no intensity was compared with a measurement."}, "notes": ["By symmetry, the optical modes are 29A + 28B, seen in both Raman and infrared spectra.", "Only a few kinds of bond are examined in naming a mode's motion, so it may also stretch others.", "The lines are at their harmonic, transverse frequencies. Stability away from Γ wasn't calculated. Intensities are areas, averaged over directions and for a mole of the formula as it's written. A relative one has the largest as 100. Brackets give the direction of the field that is absorbed. Only the main shares of the kinetic energy are given.", "r²SCAN can greatly overstate the polar distortion of a salt of Pb or Bi, and the frequencies and the static permittivity may then be well off.", "The values leave out spin–orbit coupling.", "The remaining notes are on the crystal's structure and ground state.", "Without spin–orbit coupling, the gap in r²SCAN of a compound of Pb, Bi or Po can be far wider than the real one, as it is in PbTe and Bi₂Te₃.", "With spin–orbit coupling a gap in r²SCAN is usually too narrow, so it needn't be nearer the real one than the gap without."], "structure": {"cell": {"a": 6.689, "b": 7.558, "c": 9.932, "beta": 92.1}, "sites": [["K", "2a", 0.1976, 0, 0.0026], ["Bi", "2a", 0.2929, 0.7396, 0.4847], ["P", "2a", 0.1873, 0.2886, 0.328], ["P", "2a", 0.2982, 0.511, 0.201], ["S", "2a", 0.0738, 0.7029, 0.7523], ["S", "2a", 0.0905, 0.702, 0.2289], ["S", "2a", 0.155, 0.4019, 0.5153], ["S", "2a", 0.3272, 0.4268, 0.0154], ["S", "2a", 0.4071, 0.0998, 0.3288], ["S", "2a", 0.4489, 0.0887, 0.6903]], "relaxed_in": "r²SCAN", "starting_structure": "a measured one from the Crystallography Open Database"}, "values": {"infrared_active_lines": 57, "strongest_line_cm-1": 660, "its_intensity_km_per_mol": 562, "total_intensity_km_per_mol": 3333, "highest_polar_longitudinal_frequency_cm-1": 678, "lines": [{"frequency_cm-1": 36, "symmetry": "A (∥ b)", "relative_intensity": 0, "raman_active": true, "kinetic_energy": "Bi 85%"}, {"frequency_cm-1": 47, "symmetry": "A (∥ b)", "relative_intensity": 0, "raman_active": true, "kinetic_energy": "Bi 91%"}, {"frequency_cm-1": 49, "symmetry": "B (⊥ b)", "relative_intensity": 7, "raman_active": true, "kinetic_energy": "Bi 43%, S 32%, K 18%"}, {"frequency_cm-1": 60, "symmetry": "B (⊥ b)", "relative_intensity": 0, "raman_active": true, "kinetic_energy": "Bi 61%, S 21%"}, {"frequency_cm-1": 62, "symmetry": "A (∥ b)", "relative_intensity": 4, "raman_active": true, "kinetic_energy": "S 58%, K 28%"}, {"frequency_cm-1": 68, "symmetry": "A (∥ b)", "relative_intensity": 11, "raman_active": true, "kinetic_energy": "Bi 42%, S 27%, K 25%"}, {"frequency_cm-1": 72, "symmetry": "B (⊥ b)", "relative_intensity": 10, "raman_active": true, "kinetic_energy": "S 60%, P 15%"}, {"frequency_cm-1": 78, "symmetry": "A (∥ b)", "relative_intensity": 4, "raman_active": true, "kinetic_energy": "K 65%, S 28%"}, {"frequency_cm-1": 79, "symmetry": "B (⊥ b)", "relative_intensity": 15, "raman_active": true, "kinetic_energy": "S 50%, Bi 27%"}, {"frequency_cm-1": 82, "symmetry": "A (∥ b)", "relative_intensity": 4, "raman_active": true, "kinetic_energy": "S 46%, K 45%"}, {"frequency_cm-1": 96, "symmetry": "B (⊥ b)", "relative_intensity": 10, "raman_active": true, "kinetic_energy": "K 78%, S 17%"}, {"frequency_cm-1": 99, "symmetry": "B (⊥ b)", "relative_intensity": 13, "raman_active": true, "kinetic_energy": "K 67%, S 23%"}, {"frequency_cm-1": 103, "symmetry": "A (∥ b)", "relative_intensity": 14, "raman_active": true, "kinetic_energy": "S 53%, K 23%"}, {"frequency_cm-1": 107, "symmetry": "B (⊥ b)", "relative_intensity": 20, "raman_active": true, "kinetic_energy": "S 50%, K 37%"}, {"frequency_cm-1": 109, "symmetry": "A (∥ b)", "relative_intensity": 0, "raman_active": true, "kinetic_energy": "S 66%, K 24%"}, {"frequency_cm-1": 109, "symmetry": "B (⊥ b)", "relative_intensity": 3, "raman_active": true, "kinetic_energy": "S 70%, K 18%"}, {"frequency_cm-1": 111, "symmetry": "A (∥ b)", "relative_intensity": 0, "raman_active": true, "kinetic_energy": "S 60%, K 32%"}, {"frequency_cm-1": 120, "symmetry": "B (⊥ b)", "relative_intensity": 13, "raman_active": true, "kinetic_energy": "S 48%, Bi 32%"}, {"frequency_cm-1": 122, "symmetry": "A (∥ b)", "relative_intensity": 4, "raman_active": true, "kinetic_energy": "S 61%, K 29%"}, {"frequency_cm-1": 131, "symmetry": "B (⊥ b)", "relative_intensity": 2, "raman_active": true, "kinetic_energy": "S 86%", "motion": "turns P₂S₆ groups"}, {"frequency_cm-1": 138, "symmetry": "A (∥ b)", "relative_intensity": 0, "raman_active": true, "kinetic_energy": "S 84%", "motion": "bends P₂S₆ groups"}, {"frequency_cm-1": 145, "symmetry": "A (∥ b)", "relative_intensity": 4, "raman_active": true, "kinetic_energy": "S 68%, P 23%", "motion": "shifts P₂S₆ groups"}, {"frequency_cm-1": 146, "symmetry": "B (⊥ b)", "relative_intensity": 2, "raman_active": true, "kinetic_energy": "S 83%"}, {"frequency_cm-1": 152, "symmetry": "A (∥ b)", "relative_intensity": 3, "raman_active": true, "kinetic_energy": "S 88%", "motion": "bends P₂S₆ groups"}, {"frequency_cm-1": 157, "symmetry": "B (⊥ b)", "relative_intensity": 0, "raman_active": true, "kinetic_energy": "S 95%", "motion": "bends P₂S₆ groups"}, {"frequency_cm-1": 161, "symmetry": "A (∥ b)", "relative_intensity": 0, "raman_active": true, "kinetic_energy": "S 95%", "motion": "bends P₂S₆ groups"}, {"frequency_cm-1": 162, "symmetry": "B (⊥ b)", "relative_intensity": 0, "raman_active": true, "kinetic_energy": "S 91%", "motion": "bends P₂S₆ groups"}, {"frequency_cm-1": 184, "symmetry": "A (∥ b)", "relative_intensity": 0, "raman_active": true, "kinetic_energy": "S 93%", "motion": "bends P₂S₆ groups"}, {"frequency_cm-1": 192, "symmetry": "A (∥ b)", "relative_intensity": 0, "raman_active": true, "kinetic_energy": "S 92%", "motion": "bends P₂S₆ groups"}, {"frequency_cm-1": 193, "symmetry": "B (⊥ b)", "relative_intensity": 2, "raman_active": true, "kinetic_energy": "S 91%", "motion": "bends P₂S₆ groups"}, {"frequency_cm-1": 205, "symmetry": "B (⊥ b)", "relative_intensity": 0, "raman_active": true, "kinetic_energy": "S 86%", "motion": "bends P₂S₆ groups"}, {"frequency_cm-1": 224, "symmetry": "B (⊥ b)", "relative_intensity": 14, "raman_active": true, "kinetic_energy": "S 85%", "motion": "bends P₂S₆ groups"}, {"frequency_cm-1": 230, "symmetry": "A (∥ b)", "relative_intensity": 4, "raman_active": true, "kinetic_energy": "S 88%", "motion": "bends P₂S₆ groups"}, {"frequency_cm-1": 232, "symmetry": "A (∥ b)", "relative_intensity": 2, "raman_active": true, "kinetic_energy": "S 87%", "motion": "bends P₂S₆ groups"}, {"frequency_cm-1": 241, "symmetry": "B (⊥ b)", "relative_intensity": 2, "raman_active": true, "kinetic_energy": "S 80%, P 18%", "motion": "bends P₂S₆ groups"}, {"frequency_cm-1": 249, "symmetry": "A (∥ b)", "relative_intensity": 1, "raman_active": true, "kinetic_energy": "S 85%", "motion": "bends P₂S₆ groups"}, {"frequency_cm-1": 251, "symmetry": "B (⊥ b)", "relative_intensity": 5, "raman_active": true, "kinetic_energy": "S 85%", "motion": "bends P₂S₆ groups"}, {"frequency_cm-1": 258, "symmetry": "B (⊥ b)", "relative_intensity": 11, "raman_active": true, "kinetic_energy": "S 90%", "motion": "bends P₂S₆ groups"}, {"frequency_cm-1": 261, "symmetry": "A (∥ b)", "relative_intensity": 0, "raman_active": true, "kinetic_energy": "S 88%", "motion": "bends P₂S₆ groups"}, {"frequency_cm-1": 276, "symmetry": "A (∥ b)", "relative_intensity": 30, "raman_active": true, "kinetic_energy": "S 75%, P 24%", "motion": "bends P₂S₆ groups"}, {"frequency_cm-1": 281, "symmetry": "B (⊥ b)", "relative_intensity": 14, "raman_active": true, "kinetic_energy": "S 66%, P 33%", "motion": "bends P₂S₆ groups"}, {"frequency_cm-1": 290, "symmetry": "A (∥ b)", "relative_intensity": 14, "raman_active": true, "kinetic_energy": "S 72%, P 26%", "motion": "bends P₂S₆ groups"}, {"frequency_cm-1": 290, "symmetry": "B (⊥ b)", "relative_intensity": 2, "raman_active": true, "kinetic_energy": "S 84%, P 15%", "motion": "bends P₂S₆ groups"}, {"frequency_cm-1": 372, "symmetry": "B (⊥ b)", "relative_intensity": 2, "raman_active": true, "kinetic_energy": "S 78%, P 22%", "motion": "stretches P–P"}, {"frequency_cm-1": 373, "symmetry": "A (∥ b)", "relative_intensity": 0, "raman_active": true, "kinetic_energy": "S 77%, P 23%", "motion": "stretches P–P"}, {"frequency_cm-1": 436, "symmetry": "A (∥ b)", "relative_intensity": 14, "raman_active": true, "kinetic_energy": "S 76%, P 23%", "motion": "stretches P–S symmetrically"}, {"frequency_cm-1": 439, "symmetry": "B (⊥ b)", "relative_intensity": 8, "raman_active": true, "kinetic_energy": "S 77%, P 23%", "motion": "stretches P–S symmetrically"}, {"frequency_cm-1": 518, "symmetry": "A (∥ b)", "relative_intensity": 56, "raman_active": true, "kinetic_energy": "P 66%, S 34%", "motion": "stretches P–S antisymmetrically"}, {"frequency_cm-1": 524, "symmetry": "B (⊥ b)", "relative_intensity": 4, "raman_active": true, "kinetic_energy": "P 69%, S 30%", "motion": "stretches P–S"}, {"frequency_cm-1": 532, "symmetry": "B (⊥ b)", "relative_intensity": 42, "raman_active": true, "kinetic_energy": "P 68%, S 32%", "motion": "stretches P–S antisymmetrically"}, {"frequency_cm-1": 534, "symmetry": "A (∥ b)", "relative_intensity": 13, "raman_active": true, "kinetic_energy": "P 70%, S 30%", "motion": "stretches P–S"}, {"frequency_cm-1": 557, "symmetry": "B (⊥ b)", "relative_intensity": 11, "raman_active": true, "kinetic_energy": "P 60%, S 39%", "motion": "stretches P–S antisymmetrically"}, {"frequency_cm-1": 557, "symmetry": "A (∥ b)", "relative_intensity": 9, "raman_active": true, "kinetic_energy": "P 60%, S 39%", "motion": "stretches P–S antisymmetrically"}, {"frequency_cm-1": 591, "symmetry": "A (∥ b)", "relative_intensity": 0, "raman_active": true, "kinetic_energy": "P 62%, S 38%", "motion": "stretches P–S antisymmetrically"}, {"frequency_cm-1": 596, "symmetry": "B (⊥ b)", "relative_intensity": 73, "raman_active": true, "kinetic_energy": "P 63%, S 37%", "motion": "stretches P–S antisymmetrically"}, {"frequency_cm-1": 660, "symmetry": "B (⊥ b)", "relative_intensity": 100, "raman_active": true, "kinetic_energy": "P 64%, S 36%", "motion": "stretches P–S antisymmetrically"}, {"frequency_cm-1": 664, "symmetry": "A (∥ b)", "relative_intensity": 14, "raman_active": true, "kinetic_energy": "P 63%, S 37%", "motion": "stretches P–S antisymmetrically"}]}, "ground_state": {"method": "r²SCAN", "program": "dft", "energy_above_hull_meV_per_atom": 0, "magnetic_order": "none"}, "notes_on_the_results": {"notes": ["The Born charges, as means over directions and each element's atoms, are 1.39 for K, 4.33 for Bi, 1.99 for P and −1.62 for S. A line's dipole needn't follow from the mean Born charges, since their principal values run from 1.13 to 1.81 for K, from 3.26 to 5.15 for Bi, from 0.25 to 3.58 for P and from −3.13 to −0.60 for S."]}, "run_times": {"this_property": ["r²SCAN DFPT Γ-point phonons, permittivity and Born charges with their ground state (20 atoms, 36 k-points, further k-points of its own for the field's response): 98 s on 16 vCPUs (AMD EPYC)."]}}